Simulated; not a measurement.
{"formula": "Pt2GaSn", "space_group": "Pnma", "property": "relaxed structure and formation energy", "method": {"name": "r²SCAN", "program": "our DFT code", "known_error": "On alloys and other crystals with few anions or none in our tests, it missed measured formation enthalpies by 0.05 eV per atom and volumes by 1.5% on average. Its competing phases and elements may have used any of our builds. Put on one zero, their energies agreed within 0.13 meV per atom in nine of ten, but about one magnetic run in fifty ended in another state."}, "notes": ["A learned potential took the relaxation's first steps, and DFT finished it. No distortion of lower symmetry was looked for, except any that an order of spins or orbitals brings, so the crystal may be unstable against one.", "The values with spin–orbit coupling rest on a further run, with no atom moved. All the others leave it out. In our tests on six compounds, our DFT code and VASP differed by 0.01 eV per atom on average in the coupling's effect on the formation energy.", "The hull is built from a list of measured and predicted phases of these elements, in the same method. Most of those were relaxed by a learned potential and then loosely by DFT, which in a few left the potential's cell as it was.", "In our tests the cohesive energies of 22 transition metals missed by 0.4 eV per atom on average, and a compound carries its elements' errors in proportion.", "The states at the Fermi level are averaged over about 0.1 eV.", "The formation energy is relative to fcc Pt, α-Ga and grey Sn.", "r²SCAN puts grey tin, the reference for Sn, about 0.1 eV per atom too far below white tin, the metal (against the real difference in Mehl et al., arXiv:2010.07168). So a metal's formation energy can be about 0.1 eV too high for each Sn atom, as our fit to measured intermetallics also finds, with a wide scatter. That changes its energy above the hull only where elemental Sn is a competing phase."], "structure": {"cell": {"a": 6.623, "b": 5.479, "c": 8.046}, "sites": [["Pt", "8d", 0.21, 0.0019, 0.1049], ["Ga", "4c", 0.3828, 0.25, 0.3418], ["Sn", "4c", 0.4327, 0.25, 0.8714]], "relaxed_in": "r²SCAN", "before_relaxation": {"source": "a calculated one from the Alexandria database", "space_group": "Pnma", "cell": {"a": 6.695, "b": 5.526, "c": 8.088}, "sites": [["Pt", "8d", 0.2066, 0.0017, 0.1026], ["Ga", "4c", 0.3817, 0.25, 0.3378], ["Sn", "4c", 0.4356, 0.25, 0.8711]]}}, "values": {"formation_energy_eV_per_atom": -0.645, "energy_above_hull_meV_per_atom": 13, "cohesive_energy_eV_per_atom": 5.01, "band_gap_eV": 0.0, "states_at_fermi_level_per_eV_per_atom": 0.35, "unenhanced_sommerfeld_coefficient_mJ_per_K2_per_mol_of_atoms": 0.83, "density_g_per_cm3": 13.16, "volume_Å3_per_atom": 18.25, "magnetic_order": "none", "formation_energy_with_spin_orbit_eV_per_atom": -0.612, "band_gap_with_spin_orbit_eV": 0.0, "states_at_fermi_level_with_spin_orbit_per_eV_per_atom": 0.36, "dimensions_of_bonding": 3, "is_polar": false, "nearest_neighbours_Å": {"Pt–Ga": 2.59, "Pt–Sn": 2.72}, "neighbours": {"Pt": "3 Ga (1 at 2.59, 1 at 2.60 and 1 at 2.61 Å), 3 Sn (1 at 2.72 and 2 at 2.75 Å) and 3 Pt (1 at 2.72, 1 at 2.76 and 1 at 3.25 Å)", "Ga": "6 Pt (2 at 2.59, 2 at 2.60 and 2 at 2.61 Å)", "Sn": "6 Pt (2 at 2.72 and 4 at 2.75 Å)"}, "shortest_distances_of_other_pairs_Å": {"Ga–Sn": 3.45, "Sn–Sn": 3.55, "Ga–Ga": 3.63}, "lowest_mixture_of_other_formulas": [{"formula": "PtGa", "space_group": "P6_3/mmc", "share_of_atoms": 0.5, "formation_energy_eV_per_atom": -0.708, "structure_is_from": "Alexandria"}, {"formula": "PtSn", "space_group": "P6_3/mmc", "share_of_atoms": 0.5, "formation_energy_eV_per_atom": -0.607, "structure_is_from": "the Materials Project"}], "energy_above_that_mixture_meV_per_atom": 13}, "notes_on_the_results": {"notes": ["Another structure of this formula, one from Alexandria in space group P2_1/m, lies 3 meV per atom below the crystal, which counts as a tie, and has nearly the same volume.", "No lower state came from starting with parallel spins."]}, "run_times": {"relaxation_and_ground_state": ["The learned potential PET-MAD, first guess at the structure, which DFT may not use (16 atoms): 11 s on 4 vCPUs (AMD EPYC).", "Our DFT code, r²SCAN single point, 2 runs (16 atoms): 29 s (120 k-points, light settings) and 46 s (36 k-points, spin-polarised) on 4 vCPUs (Intel Xeon).", "Our DFT code, r²SCAN single point, 3 runs (16 atoms): from 10 s (120 k-points, spin-polarised, light settings) to 23 s (300 k-points) on 16 vCPUs (Intel Xeon), summing to 48 s.", "Our DFT code, r²SCAN relaxation, 2 runs (16 atoms): 33 s (144 k-points, 5 steps) and 44 s (300 k-points, 6 steps) on 16 vCPUs (Intel Xeon).", "Our DFT code, r²SCAN single point with band energies (16 atoms, 160 k-points, bands at 162 k-points): 51 s on 16 vCPUs (Intel Xeon).", "Our DFT code, r²SCAN single point with density of states (16 atoms, 90 k-points, 720-point k-mesh for the density of states): 24 s on 16 vCPUs (Intel Xeon).", "Our DFT code, r²SCAN+SOC single point with density of states (16 atoms, 90 k-points, 720-point k-mesh for the density of states): 95 s on 16 vCPUs (Intel Xeon).", "Together these used 84 vCPU-minutes."]}}